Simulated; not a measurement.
{"material": "amorphous Ta₆₅Zn₃₅ oxide", "family": "optical oxide films and glasses", "design": {"base": "Ta", "second": "Zn", "second_percent": 35, "third": null, "third_percent": 0, "fourth": null, "fourth_percent": 0}, "nominal_atomic_percent": {"O": 66.39, "Ta": 21.85, "Zn": 11.76}, "method": "One cell of this glass, which learned potentials quenched from the melt and DFT then relaxed. One cell's values scatter about the glass's. Springs kept the hot anions from pairing. So fast a quench leaves more disorder than a real glass has, and the composition may really crystallise or unmix. VASP then calculated the cells in r²SCAN+rVV10 at one k-point, without spin. A cell counts as relaxed if no force is over 0.15 eV/Å. A learned potential proposes how the ions follow a strain or a field, and directions in which it slides are pinned. That can leave one cell's modulus a fifth too high. The moduli are Voigt's averages, an upper bound. Neighbours are counted within 1.32 times the cation's usual distance to its three nearest anions, and their means are over the cations. The mean bond length averages each kind of bond's median. The formation energy is from the elements' crystals and molecules, whose runs had their own cutoff and k-meshes, with no correction. The electrons' responses are plain r²SCAN's. The spectrum is of independent electrons on a finer mesh, with the empty bands raised by HSE06's shift. Tauc's line is fitted where α is 30,000 to 200,000 per cm, and no gap is given where it ends well below the cells' lowest transitions. The index is at 633 nm, from ε∞ in a finite field, with that spectrum's dispersion.", "check_against_measurements": {"summary": "Against measurements on dense films and bulk glasses of oxides and oxynitrides, this method's mean error, and its root-mean-square error in a change, were: density 1% low and 5% (45 cases); Young's modulus 18% low and 21% (29 cases); index 1% high and 3% (34 cases); dielectric constant κ 3% low and 37% (76 cases); Tauc gap 13% low and 23% (31 cases, and 1 with no value). Over amorphous materials of all sorts, they were 1% high and 2% for 50 bond lengths, and 1% high and 13% for 53 coordination numbers. No formation energy or thermal conductivity was compared.", "properties": {"density": {"bar": "met", "least_change_taken_as_resolved": "12%"}, "Young's modulus": {"bar": "missed, with an error in a change of 21% (23% among films), against a bar of 11% and 64% for predicting no change", "least_change_taken_as_resolved": "26%"}, "refractive index": {"bar": "missed, with an error in a change of 4.1% among films, against a bar of 3.5% and 19% for predicting no change", "least_change_taken_as_resolved": "7%"}, "dielectric constant κ": {"bar": "missed, with an error in a change of 37% (45% among films), against a bar of 15% and 90% for predicting no change", "least_change_taken_as_resolved": "57%"}, "Tauc gap": {"bar": "missed, with an error in a change of 23%, against a bar of 9% and 39% for predicting no change", "least_change_taken_as_resolved": "26%"}, "mean bond length": {"bar": "missed, with an error in a change of 2.7% among films, against a bar of 2% and 22% for predicting no change", "least_change_taken_as_resolved": "4%"}, "mean coordination number": {"bar": "missed, with an error in a change of 13% (15% among films), against a bar of 10% and 69% for predicting no change", "least_change_taken_as_resolved": "17%"}}}, "atoms_in_the_cell": {"O": 66, "Ta": 22, "Zn": 11}, "density_g_per_cm3": 7.325, "youngs_modulus_gpa": 95.73, "mean_coordination": 5.273, "mean_bond_length_angstrom": 1.972, "formation_energy_ev_per_atom": -2.717, "bulk_modulus_gpa": 85.43, "shear_modulus_gpa": 36.448, "failures": [], "structure_from_the_learned_potential": {"cubic_cell_side_angstrom": 10.965, "positions_angstrom": {"O": [[1.731, 1.404, 6.569], [8.414, 9.098, 5.266], [8.507, 1.806, 1.992], [3.513, 1.568, 0.744], [6.204, 8.586, 2.826], [10.476, 2.566, 7.513], [6.184, 8.296, 7.049], [2.176, 6.64, 10.018], [3.848, 9.721, 2.085], [4.803, 1.191, 3.269], [2.605, 2.417, 9.669], [4.287, 4.525, 0.072], [8.507, 7.903, 2.049], [4.231, 4.608, 5.307], [9.467, 10.607, 0.635], [8.952, 4.509, 6.633], [1.936, 10.707, 4.199], [10.222, 1.047, 5.394], [6.128, 1.939, 10.757], [8.105, 8.456, 10.403], [7.747, 2.693, 7.821], [1.514, 6.604, 7.071], [9.877, 6.888, 6.487], [8.748, 9.294, 7.888], [0.22, 2.033, 3.147], [6.471, 4.811, 9.669], [7.971, 6.531, 8.261], [8.987, 3.308, 4.532], [6.257, 10.106, 0.771], [0.016, 9.303, 9.519], [8.445, 5.407, 3.379], [2.884, 10.315, 10.181], [1.119, 0.031, 1.388], [10.017, 10.482, 3.216], [0.966, 0.741, 9.058], [6.579, 4.243, 1.629], [8.263, 0.476, 9.577], [9.177, 4.14, 9.692], [10.762, 6.101, 0.013], [1.211, 4.733, 1.531], [7.827, 1.008, 5.901], [3.992, 3.989, 2.711], [7.604, 6.578, 5.407], [6.236, 4.645, 7.013], [4.86, 8.247, 9.704], [5.526, 10.829, 8.447], [3.126, 9.337, 7.413], [2.048, 8.071, 4.465], [4.73, 9.839, 4.91], [0.872, 4.245, 9.235], [7.189, 10.91, 3.478], [0.925, 8.08, 1.736], [6.386, 3.371, 4.063], [3.31, 6.534, 1.602], [5.949, 6.816, 0.698], [9.422, 4.084, 1.481], [2.416, 2.649, 4.279], [0.531, 9.298, 6.45], [0.142, 2.195, 0.336], [3.994, 5.562, 8.309], [10.365, 7.296, 4.178], [5.666, 6.116, 3.414], [4.623, 2.232, 6.031], [4.877, 2.746, 8.615], [0.271, 4.86, 4.695], [2.466, 3.836, 7.366]], "Ta": [[4.486, 2.755, 10.488], [2.102, 5.551, 8.457], [8.986, 2.487, 6.302], [1.131, 1.28, 4.731], [1.267, 2.394, 8.123], [4.89, 5.42, 1.898], [10.517, 4.235, 0.023], [4.505, 2.793, 4.178], [7.768, 4.618, 8.449], [9.222, 9.803, 9.693], [7.025, 8.326, 1.0], [9.519, 5.464, 5.003], [1.532, 6.514, 0.877], [10.328, 0.958, 1.706], [0.642, 7.676, 5.653], [5.3, 10.249, 3.255], [1.993, 0.831, 10.819], [8.635, 10.776, 4.613], [8.113, 7.819, 6.91], [4.907, 9.19, 8.082], [4.493, 3.861, 7.046], [7.929, 3.632, 2.714]], "Zn": [[1.35, 9.791, 8.261], [4.371, 9.646, 0.206], [2.947, 9.49, 5.483], [10.201, 8.497, 2.641], [5.161, 6.213, 9.844], [7.468, 0.751, 0.506], [2.045, 9.411, 2.654], [6.155, 5.243, 5.099], [6.714, 1.329, 8.707], [7.38, 7.256, 3.622], [1.26, 3.937, 3.277]]}}, "structure_relaxed_by_dft": {"cubic_cell_side_angstrom": 10.928, "positions_angstrom": {"O": [[1.708, 1.394, 6.562], [8.374, 9.067, 5.242], [8.483, 1.795, 1.975], [3.519, 1.581, 0.762], [6.227, 8.57, 2.8], [10.421, 2.547, 7.519], [6.186, 8.26, 7.027], [2.186, 6.641, 9.972], [3.852, 9.656, 2.078], [4.76, 1.168, 3.253], [2.623, 2.387, 9.635], [4.219, 4.558, 0.067], [8.495, 7.835, 1.993], [4.186, 4.575, 5.287], [9.477, 10.516, 0.662], [8.929, 4.498, 6.63], [1.961, 10.664, 4.189], [10.165, 1.059, 5.389], [6.124, 1.952, 10.747], [8.079, 8.431, 10.32], [7.704, 2.684, 7.807], [1.533, 6.592, 7.025], [9.858, 6.865, 6.465], [8.774, 9.293, 7.85], [0.205, 2.04, 3.147], [6.417, 4.77, 9.664], [7.946, 6.515, 8.257], [8.947, 3.317, 4.512], [6.247, 10.068, 0.743], [0.058, 9.211, 9.491], [8.383, 5.399, 3.356], [2.902, 10.261, 10.131], [1.138, 0.031, 1.404], [10.009, 10.473, 3.234], [0.951, 0.719, 9.054], [6.516, 4.247, 1.626], [8.282, 0.494, 9.564], [9.13, 4.106, 9.663], [10.708, 6.097, 10.904], [1.192, 4.716, 1.491], [7.769, 1.005, 5.891], [3.947, 3.974, 2.686], [7.598, 6.558, 5.393], [6.21, 4.631, 6.989], [4.856, 8.208, 9.654], [5.522, 10.789, 8.466], [3.115, 9.31, 7.373], [2.056, 8.014, 4.395], [4.754, 9.777, 4.929], [0.87, 4.214, 9.215], [7.165, 10.895, 3.439], [0.891, 8.088, 1.7], [6.35, 3.337, 4.033], [3.265, 6.551, 1.619], [5.906, 6.78, 0.696], [9.377, 4.075, 1.48], [2.397, 2.628, 4.265], [0.538, 9.267, 6.381], [0.139, 2.189, 0.338], [3.989, 5.537, 8.251], [10.304, 7.278, 4.141], [5.594, 6.144, 3.433], [4.586, 2.189, 6.006], [4.864, 2.718, 8.593], [0.296, 4.881, 4.687], [2.452, 3.814, 7.35]], "Ta": [[4.484, 2.777, 10.478], [2.1, 5.537, 8.422], [8.943, 2.485, 6.296], [1.126, 1.258, 4.733], [1.251, 2.385, 8.133], [4.845, 5.435, 1.905], [10.48, 4.222, 0.02], [4.481, 2.78, 4.158], [7.717, 4.61, 8.431], [9.239, 9.776, 9.68], [7.009, 8.286, 0.962], [9.477, 5.438, 4.975], [1.503, 6.522, 0.853], [10.317, 0.967, 1.711], [0.646, 7.629, 5.598], [5.283, 10.205, 3.256], [2.014, 0.808, 10.795], [8.594, 10.757, 4.604], [8.118, 7.807, 6.901], [4.9, 9.166, 8.037], [4.467, 3.812, 7.032], [7.879, 3.621, 2.7]], "Zn": [[1.362, 9.726, 8.221], [4.373, 9.576, 0.197], [2.945, 9.426, 5.447], [10.143, 8.521, 2.606], [5.121, 6.198, 9.799], [7.45, 0.742, 0.527], [2.053, 9.335, 2.658], [6.065, 5.308, 5.122], [6.703, 1.325, 8.721], [7.375, 7.244, 3.606], [1.275, 3.944, 3.255]]}}, "run_times": ["melt and quench on the learned potential PET-MAD-S 1.6 (with VASP's single points, to correct its pressure), 6 runs (99 to 101 atoms): 4,077 to 11,780 s each on 4 vCPUs (AMD EPYC, Intel Xeon).", "r²SCAN+rVV10 relaxation in VASP, 6 runs (99 to 101 atoms): 1,154 to 2,786 s each on 16 vCPUs (AMD EPYC, Intel Xeon).", "r²SCAN response to a field in VASP, 4 runs (101 atoms): 1,913 to 4,194 s each on 16 vCPUs (AMD EPYC).", "r²SCAN+rVV10 force constants in VASP, 4 runs (101 atoms): 928 to 1,808 s each on 16 vCPUs (AMD EPYC, Intel Xeon).", "r²SCAN+rVV10 elastic constants in VASP, 6 runs (99 to 101 atoms): 1,846 to 3,113 s each on 16 vCPUs (AMD EPYC, Intel Xeon).", "HSE06 levels in VASP, 4 runs (101 atoms): 197 to 700 s each on 16 vCPUs (AMD EPYC, Intel Xeon).", "r²SCAN optical spectrum in VASP, 4 runs (101 atoms): 632 to 1,400 s each on 16 vCPUs (AMD EPYC, Intel Xeon).", "r²SCAN response to a field in VASP (again, by damped steps, as the Born charges had missed their sum rule) (101 atoms): 3,759 s on 16 vCPUs (Intel Xeon)."]}